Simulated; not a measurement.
{"formula": "Rb2PdBr6", "space_group": "Fm-3m", "property": "infrared spectrum", "method": {"name": "r²SCAN+rVV10, from the harmonic vibrations at Γ and the Born charges, with the response to a field in r²SCAN", "program": "dft", "known_error": "In our tests of r²SCAN on 200 measured infrared and Raman lines of 41 crystals, half of the frequencies were within 1.6% and nine in ten within 7%, soft ones worst, but no intensity was compared with a measurement."}, "notes": ["By symmetry, the optical modes are A1g + Eg + 2T2g, seen in Raman spectra alone; 3T1u, seen in infrared spectra alone; and T1g + T2u, seen in neither.", "Only a few kinds of bond are examined in naming a mode's motion, so it may also stretch others.", "The lines are at their harmonic, transverse frequencies. Stability away from Γ wasn't calculated. Intensities are areas, averaged over directions and for a mole of the formula as it's written. A relative one has the largest as 100, and is null where symmetry forbids the line. Only the main shares of the kinetic energy are given."], "caution": "Some of these results are doubtful; see the notes after them.", "structure": {"cell": {"a": 10.308}, "sites": [["Rb", "8c", 0.25, 0.25, 0.25], ["Pd", "4a", 0, 0, 0], ["Br", "24e", 0.241, 0, 0]], "relaxed_in": "r²SCAN+rVV10", "starting_structure": "a calculated one from the Materials Project"}, "values": {"infrared_active_lines": 3, "strongest_line_cm-1": 66, "its_intensity_km_per_mol": 163, "total_intensity_km_per_mol": 340, "highest_polar_longitudinal_frequency_cm-1": 262, "lines": [{"frequency_cm-1": 29, "symmetry": "T1g", "relative_intensity": null, "raman_active": false, "kinetic_energy": "Br 100%", "motion": "turns PdBr₆ groups"}, {"frequency_cm-1": 58, "symmetry": "T2g", "relative_intensity": null, "raman_active": true, "kinetic_energy": "Rb 91%"}, {"frequency_cm-1": 66, "symmetry": "T1u", "relative_intensity": 100, "raman_active": false, "kinetic_energy": "Rb 75%, Br 18%"}, {"frequency_cm-1": 85, "symmetry": "T2u", "relative_intensity": null, "raman_active": false, "kinetic_energy": "Br 100%", "motion": "bends PdBr₆ groups"}, {"frequency_cm-1": 108, "symmetry": "T2g", "relative_intensity": null, "raman_active": true, "kinetic_energy": "Br 91%", "motion": "bends PdBr₆ groups"}, {"frequency_cm-1": 122, "symmetry": "T1u", "relative_intensity": 13, "raman_active": false, "kinetic_energy": "Br 88%", "motion": "bends PdBr₆ groups"}, {"frequency_cm-1": 170, "symmetry": "Eg", "relative_intensity": null, "raman_active": true, "kinetic_energy": "Br 100%", "motion": "stretches Pd–Br antisymmetrically"}, {"frequency_cm-1": 195, "symmetry": "A1g", "relative_intensity": null, "raman_active": true, "kinetic_energy": "Br 100%", "motion": "stretches Pd–Br symmetrically"}, {"frequency_cm-1": 258, "symmetry": "T1u", "relative_intensity": 96, "raman_active": false, "kinetic_energy": "Pd 69%, Br 31%", "motion": "stretches Pd–Br antisymmetrically"}]}, "ground_state": {"method": "r²SCAN+rVV10", "program": "dft", "energy_above_hull_meV_per_atom": 0, "magnetic_order": "none"}, "notes_on_the_results": {"notes": ["The second strongest line, at 258 cm⁻¹, is 96% as strong as the strongest, so a small error could make them change places.", "The Born charges, as means over directions and each element's atoms, are 1.25 for Rb, 1.05 for Pd and −0.59 for Br. A line's dipole needn't follow from the mean Born charges, since their principal values run from −1.66 to −0.06 for Br. A flat surface's strongest phonon polariton, at which the permittivity is −1, lies at 261 cm⁻¹, and most of its motion is that of lines of higher frequency than the one at 66 cm⁻¹.", "The remaining notes are on the crystal's structure and ground state.", "In our tests on compounds of Rh, Ir, Pd, Pt or Au with oxygen or a halogen, so narrow a gap in r²SCAN+rVV10 was typically 45 to 65% narrower than HSE06's, which may itself be too wide."]}, "run_times": {"this_property": ["r²SCAN+rVV10 finite-difference Γ-point phonons with their ground state (9 atoms, 5×5×5 k-mesh): 19 s on 16 vCPUs (AMD EPYC).", "r²SCAN DFPT permittivity and Born charges with their ground state (9 atoms, 5×5×5 k-mesh, further k-points of its own for the field's response): 14 s on 16 vCPUs (AMD EPYC).", "Together these used 8.8 vCPU-minutes."]}}